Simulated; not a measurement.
{"formula": "LaCuAgSi2", "space_group": "I-4m2", "property": "orbital make-up of the electronic states", "method": {"name": "r²SCAN, with Löwdin's projections of the states", "program": "our DFT code", "known_error": "In our tests on 61 crystals, our DFT code and VASP agreed within 0.05 eV on a centre and 1 point on a share nine times in ten, but another choice of orbitals often changes a share by 10 to 60% of itself, and typically moves a centre by 0.1 eV, or by 0.3 for an early metal's d and 0.7 for a metal's p."}, "notes": ["Our DFT code projects the states on free atoms' orbitals, made orthogonal by Löwdin's method, and our own script averages over energy, so counts and shares are approximate.", "A shell's centre is the mean energy of the middle 80% of its filled states, over all its element's atoms, and its marks are the means around their 10% and 90% points. Its count includes its share of the bonds, so a formally empty shell has one too.", "Energies are from the Fermi level, and states are counted down to −12 eV, or −17 for La 5d and Si 3p. A shell may have gaps between its marks, so its centre is a mean and needn't be a level. Weight in a distant band can pull a mark far out, and the centre too.", "Densities of states are of both spins, and are converged to about 5%, except beside narrow peaks and in dips. Those at the Fermi level are averaged over about 0.1 eV, so beside a steep edge they take in its tail.", "The rest of the states lies in shells that aren't named, such as most elements' outer s, or in no orbital, as between the atoms. Most metals' empty p shells aren't projected on, so their neighbours' counts and shares take in part of that weight.", "The d shell of La is wide enough to take in part of the neighbours' states, so its weight in the filled states and at the Fermi level can be too high.", "The f shell of La is empty in the free atom, so its count is mixed in from other states, and its weight in the filled states and at the Fermi level depends much on the projection."], "values": {"filled_shells": {"La 5d": {"electrons_per_atom": 2.3, "centre_eV": -2.74, "lower_mark_eV": -7.9, "upper_mark_eV": -0.5}, "La 4f": {"electrons_per_atom": 0.2, "centre_eV": -1.97, "lower_mark_eV": -5.9, "upper_mark_eV": -0.2}, "Cu 3d": {"electrons_per_atom": 9.7, "centre_eV": -3.27, "lower_mark_eV": -3.9, "upper_mark_eV": -2.1}, "Ag 4d": {"electrons_per_atom": 9.7, "centre_eV": -5.8, "lower_mark_eV": -6.7, "upper_mark_eV": -4.1}, "Si 3p": {"electrons_per_atom": 3.1, "centre_eV": -3.19, "lower_mark_eV": -6.8, "upper_mark_eV": -0.9}}, "states_at_the_fermi_level_per_eV_per_atom": 0.27, "mean_states_per_eV_per_atom_in_ranges_from_the_fermi_level": {"−1.5 to 0 eV": 0.44, "−0.3 to 0 eV": 0.29, "0 to 0.3 eV": 0.23, "0 to 1.5 eV": 0.29}, "shares_at_the_fermi_level_percent": {"Si 3p": 41, "La 5d": 29, "Cu 3d": 7, "La 4f": 6, "Ag 4d": 5, "the rest": 12}, "states_at_the_fermi_level_per_eV_per_atom_of_its_element": {"La 5d": 0.39, "La 4f": 0.081, "Cu 3d": 0.095, "Ag 4d": 0.061, "Si 3p": 0.27}}, "structure": {"cell": {"a": 4.238, "c": 10.276}, "sites": [["La", "2a", 0, 0, 0], ["Cu", "2c", 0, 0.5, 0.25], ["Ag", "2d", 0, 0.5, 0.75], ["Si", "4e", 0, 0, 0.384]], "relaxed_in": "r²SCAN", "starting_structure": "a calculated one from the Open Quantum Materials Database"}, "ground_state": {"method": "r²SCAN", "program": "our DFT code", "energy_above_hull_meV_per_atom": 35, "magnetic_order": "none"}, "notes_on_the_results": {"notes": ["Within 1.5 eV of the Fermi level the density of states, per eV and atom and averaged over about 0.1 eV, is highest (1.02) at the lower end of that range. Within 1.5 eV of the Fermi level it is lowest (0.17) at +0.50 eV."]}, "run_times": {"this_property": ["Our DFT code, r²SCAN single point with density of states (5 atoms, 9×9×9 k-mesh, 17×17×17 k-mesh for the density of states): 49 s on 4 vCPUs (Intel Xeon)."]}}